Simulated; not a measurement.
{"formula": "Ba2Cu2Cm2Ti2O11", "space_group": "P4/mmm", "property": "band gap", "method": {"name": "HSE06, without phonons or spin–orbit coupling", "program": "dft", "known_error": "We have no test on such magnets, and in our tests on four magnetic dioxides of actinides HSE06 missed the measured gap by 0.3 eV on average."}, "notes": ["Whether the gap is direct is judged in the zone of the magnetic cell, which is twice as large as the crystal's primitive cell and folds its bands.", "HSE06 with spin–orbit coupling isn't set up here for magnets.", "The remaining notes are on the crystal's structure and ground state.", "Nearly all the compounds of Cm from which the hull is built are copies of like elements' compounds, so a missing competing phase is likelier than usual.", "r²SCAN binds monovalent Cu in oxides too weakly against divalent Cu and the metal, by about 0.1 eV for each Cu atom in our test against measurement. So it makes Cu₂O unstable against CuO and Cu, though the real one is stable.", "The ground state's band edges weren't searched for again with spin–orbit coupling, so its gap with that may be too wide. The ground state's two gaps alone don't show whether spin–orbit coupling has inverted the bands.", "r²SCAN can choose the wrong magnetic order, or give one to a crystal that really has none."], "values": {"band_gap_eV": 2.43, "gap_type": "indirect", "least_direct_gap_eV": 2.68, "band_gap_with_spin_orbit_eV": null}, "structure": {"cell": {"a": 3.9, "c": 15.814}, "sites": [["Ba", "2g", 0, 0, 0.2667], ["Cu", "2h", 0.5, 0.5, 0.3945], ["Cm", "1a", 0, 0, 0], ["Cm", "1b", 0, 0, 0.5], ["Ti", "2h", 0.5, 0.5, 0.1262], ["O", "1c", 0.5, 0.5, 0], ["O", "2h", 0.5, 0.5, 0.2429], ["O", "4i", 0, 0.5, 0.1131], ["O", "4i", 0, 0.5, 0.4044]], "relaxed_in": "r²SCAN", "starting_structure": "a guess, made by putting other elements into another crystal's structure, with its cell estimated from like compounds, by learned potentials and a fit to DFT's volumes"}, "ground_state": {"method": "r²SCAN", "program": "dft", "energy_above_hull_meV_per_atom": 13, "band_gap_eV": 0.34, "band_gap_with_spin_orbit_eV": 0.1, "magnetic_order": "antiferromagnetic"}, "run_times": {"this_property": ["HSE06 single point with band energies (38 atoms, 16 k-points, bands at 3 k-points, spin-polarised): 7.6 min on 32 vCPUs (Intel Xeon)."]}}